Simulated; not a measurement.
{"formula": "Co6OF11", "space_group": "Amm2", "property": "relaxed structure and formation energy", "method": {"name": "r²SCAN+U (U = 2.3 eV on Co)", "program": "dft", "known_error": "On oxides and halides with a U in our tests, it missed measured formation enthalpies by 0.03 eV per atom and volumes by 1% on average. Its competing phases and elements may have used any of our builds. Put on one zero, their energies agreed within 0.13 meV per atom in nine of ten, but about one magnetic run in fifty ended in another state."}, "notes": ["A learned potential took the relaxation's first steps, and DFT finished it. No distortion of lower symmetry was looked for, except any that an order of spins or orbitals brings, so the crystal may be unstable against one.", "The hull is built from a list of measured and predicted phases of these elements, in the same method. Most of those were relaxed by a learned potential and then loosely by DFT, which in a few left the potential's cell as it was.", "The energies of the metals with a U, and of O₂, F₂ and Cl₂, each have a shift that is fitted to measured formation enthalpies.", "In our tests on fluorides of Cr and Co, the method favoured the metal's higher valence by about 0.2 eV per metal atom, which bears on the energy above the hull.", "A label such as Co1 counts that element's sites, in the structure's order.", "The formation energy is relative to Co's fitted energy, O₂'s fitted energy and F₂'s fitted energy.", "In our tests on five chlorides and bromides, the gap in r²SCAN with a U was up to 1.5 eV too narrow. We have tested no fluoride, whose gap may be several eV too narrow.", "r²SCAN+U can choose the wrong magnetic order, or give one to a crystal that really has none."], "caution": "Some of these results are doubtful; see the notes after them.", "structure": {"cell": {"a": 3.171, "b": 19.958, "c": 6.52}, "sites": [["Co", "2a", 0, 0, 0], ["Co", "2b", 0.5, 0, 0.4628], ["Co", "4d", 0, 0.1658, 0.4823], ["Co", "4e", 0.5, 0.1671, 0.9812], ["O", "2a", 0, 0, 0.2681], ["F", "2a", 0, 0, 0.688], ["F", "4d", 0, 0.1649, 0.1768], ["F", "4d", 0, 0.1686, 0.787], ["F", "4e", 0.5, 0.0649, 0.9688], ["F", "4e", 0.5, 0.101, 0.4863], ["F", "4e", 0.5, 0.2317, 0.4816]], "relaxed_in": "r²SCAN+U (U = 2.3 eV on Co)", "before_relaxation": {"source": "a calculated one from the Alexandria database", "space_group": "Amm2", "cell": {"a": 3.169, "b": 20.243, "c": 6.656}, "sites": [["Co", "2a", 0, 0, 0], ["Co", "2b", 0.5, 0, 0.4679], ["Co", "4d", 0, 0.1661, 0.4996], ["Co", "4e", 0.5, 0.1668, 0.9988], ["O", "2a", 0, 0, 0.3023], ["F", "2a", 0, 0, 0.6834], ["F", "4d", 0, 0.1658, 0.1958], ["F", "4d", 0, 0.1679, 0.8028], ["F", "4e", 0.5, 0.0656, 0.9913], ["F", "4e", 0.5, 0.1005, 0.5023], ["F", "4e", 0.5, 0.2319, 0.4988]]}}, "values": {"formation_energy_eV_per_atom": -2.224, "energy_above_hull_meV_per_atom": 27, "band_gap_eV": 1.22, "density_g_per_cm3": 4.66, "volume_Å3_per_atom": 11.46, "magnetic_order": "ferrimagnetic", "kind_of_order_is_decided_in_this_method": true, "net_moment_μB_per_formula_unit": 1.0, "dimensions_of_bonding": 3, "is_polar": true, "nearest_neighbours_Å": {"Co–O": 1.75, "Co–F": 1.99}, "neighbours": {"Co1": "1 O at 1.75 Å and 5 F (1 at 2.03 and 4 at 2.06 Å) [CoOF₅ octahedron, uneven bonds, angles 78 to 101°]", "Co2": "4 F (2 at 2.02 and 2 at 2.16 Å) and 2 O at 2.03 Å [CoF₄O₂ octahedron, angles 81 to 103°]", "Co3 and Co4": "6 F at 1.99 to 2.06 Å [CoF₆ octahedron, angles 77 to 103°]", "O": "3 Co (1 at 1.75 and 2 at 2.03 Å)", "F1": "3 Co (1 at 2.03 and 2 at 2.16 Å)", "F2, F3 and F5": "3 Co at 1.99 to 2.05 Å", "F4 and F6": "3 Co at 2.02 to 2.06 Å"}, "shortest_distances_of_other_pairs_Å": {"Co–Co": 3.17}, "lowest_mixture_of_other_formulas": [{"formula": "CoF2", "space_group": "P4_2/mnm", "share_of_atoms": 0.917, "formation_energy_eV_per_atom": -2.363, "structure_is_from": "the Materials Project"}, {"formula": "Co3O4", "space_group": "Fd-3m", "share_of_atoms": 0.065, "formation_energy_eV_per_atom": -1.309, "structure_is_from": "the Materials Project"}, {"formula": "O2", "share_of_atoms": 0.018}], "energy_above_that_mixture_meV_per_atom": 27}, "notes_on_the_results": {"notes": ["Through its 1 O and 5 F, Co1 shares edges with 2 Co, and corners with 8 Co (Co–O/F–Co 129 to 133°). Through its 2 O and 4 F, Co2 shares edges with 2 Co, and corners with 8 Co (Co–O/F–Co 129 to 133°). Through their 6 F, Co3 and Co4 each share edges with 2 Co, and corners with 8 Co (Co–F–Co 129 to 130°).", "Another structure of this formula, one from the Materials Project in space group C2, lies 4 meV per atom below the crystal, which counts as a tie, and has nearly the same volume.", "Occupations of the d shells' natural orbitals, out of 1 for each spin, with U = 2.3 eV on Co: Co1, majority 1.00 × 4, 0.99 and minority 1.00, 0.30, 0.29, 0.27, 0.10; Co2, majority 1.00, 0.99 × 3, 0.96 and minority 1.00 × 2, 0.11, 0.10, 0.04; Co3, majority 1.00 × 4, 0.99 and minority 1.00 × 2, 0.09, 0.08, 0.03; Co4, majority 1.00 × 4, 0.99 and minority 1.00 × 2, 0.09, 0.08, 0.03.", "The electrons with a U may settle in several states, and this is the lowest that a search found in this cell.", "Whether the band gap is direct is left open, since the calculated cell is nearly 3 copies of a smaller one, whose bands it folds together."]}, "run_times": {"relaxation_and_ground_state": ["The learned potential PET-OMat, first guess at the structure, which DFT may not use (18 atoms): 10 s on 4 vCPUs (AMD EPYC).", "r²SCAN+U single point, 27 runs (18 atoms): from 16 s (24 k-points, spin-polarised, light settings) to 2.6 min (60 k-points, spin-polarised, light settings) on 4 vCPUs (Intel Xeon), summing to 36 min.", "r²SCAN+U single point, 20 runs (spin-polarised): from 12 s to 40 s (both of those: 36 atoms, 30 k-points, light settings) on 16 vCPUs, summing to 8.6 min.", "r²SCAN+U search for the lowest filling of the orbitals, 2 runs (18 atoms, spin-polarised, light settings): 2.2 min (18 k-points) and 14 min (15 k-points) on 4 vCPUs (Intel Xeon).", "r²SCAN+U relaxation, 3 runs (spin-polarised): from 23 s (18 atoms, 48 k-points, 6 steps) to 55 s (36 atoms, 24 k-points, 6 steps) on 16 vCPUs, summing to 1.7 min.", "r²SCAN+U single point with band energies, 2 runs (18 atoms, 192 k-points, spin-polarised): 20 s (bands at 20 k-points) and 22 s (bands at 77 k-points) on 16 vCPUs (AMD EPYC).", "Together these used 6.4 vCPU-hours."]}}